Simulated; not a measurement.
{"formula": "Y2Bi2O7", "space_group": "Cm", "property": "lattice thermal conductivity", "of": {"temperature_K": 300}, "method": {"name": "harmonic phonons by finite displacements in r²SCAN", "program": "Our DFT code for the forces and phonopy 4.13 for the interpolation, with our own scripts for the force constants and sums", "known_error": "In our tests of r²SCAN, 11 of 136 crystals with a measured structure had an imaginary mode, and in 7 crystals whose lowest mode was at 20i to 73i cm⁻¹, VASP's lay within 9 cm⁻¹ of it."}, "notes": ["Wavevectors q are in the reciprocal axes of the conventional cell.", "The vibrations are calculated without spin–orbit coupling, which can shift them with such heavy atoms.", "The remaining notes are on the crystal's structure and ground state.", "The gap in r²SCAN is typically 20 to 30% too narrow, by our tests."], "caution": "Some of these results are doubtful; see the notes after them.", "values": {"conductivity_W_per_m_K": null}, "structure": {"cell": {"a": 7.387, "b": 8.129, "c": 5.318, "beta": 96.14}, "sites": [["Y", "4b", 0, 0.2359, 0], ["Bi", "2a", 0.2248, 0, 0.5027], ["Bi", "2a", 0.7373, 0, 0.5279], ["O", "2a", 0.0187, 0, 0.7469], ["O", "2a", 0.4362, 0, 0.7855], ["O", "2a", 0.9793, 0, 0.25], ["O", "4b", 0.2319, 0.2996, 0.7819], ["O", "4b", 0.2924, 0.1912, 0.278]], "relaxed_in": "r²SCAN", "starting_structure": "a calculated one from the Alexandria database"}, "ground_state": {"method": "r²SCAN", "program": "our DFT code", "energy_above_hull_meV_per_atom": 79, "magnetic_order": "none"}, "notes_on_the_results": {"notes": ["No conductivity was calculated, since the Boltzmann equation needs every phonon to be real.", "There are imaginary modes at 2 of the 6 wavevectors that were calculated. The lowest calculated mode is 50i cm⁻¹ at q = (0, 0, 1/2). It has 43% of its kinetic energy on O, 37% on Bi and 21% on Y, and moves the atoms mostly along b. O moves furthest. So the crystal would distort at 0 K, unless zero-point motion prevents it. Heat can make such a structure stable, which harmonic phonons can't show."]}, "run_times": {"this_property": ["Our DFT code, r²SCAN single point (11 atoms, 192 k-points): 26 s on 4 vCPUs (AMD EPYC).", "Our DFT code, r²SCAN single point, 161 runs: from 7 s (11 atoms, 192 k-points) to 24 s (22 atoms, 96 k-points) on 16 vCPUs (AMD EPYC), summing to 42 min.", "Our DFT code, r²SCAN DFPT permittivity and Born charges with their ground state (11 atoms, 96 k-points, further k-points of its own for the field's response): 13 s on 16 vCPUs (AMD EPYC).", "phonopy, phonon spectrum and thermal properties from given force constants (11 atoms): 4 s on 4 vCPUs (AMD EPYC).", "phonopy, phonon density of states from given force constants (11 atoms): 2 s on 4 vCPUs (AMD EPYC).", "Together these used 11 vCPU-hours."]}}